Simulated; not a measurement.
{"formula": "MnFeGa", "space_group": "Pnma", "property": "surface energy and work function", "of": {"face": "(1 0 0)", "termination": "Mn, with Fe at 0.12 Å beneath it as cut"}, "method": {"name": "r²SCAN on a slab", "program": "dft", "known_error": "In our r²SCAN tests on four faces of Fe and Ni, work functions were 0.25 to 1.0 eV too low, and Fe's mean surface energy matched measurement; other magnets' are untested."}, "notes": ["The slab was started in the crystal's magnetic order, and no other was tried at the face.", "The surface stress is rough: in our test on one face of a metal, it went from 0.8 to 1.9 N/m with the mesh and the thickness.", "The moments are sizes, for each element's outermost atoms, however deep those lie. Each is within a sphere whose radius is about 0.4 of its atom's shortest bond, so a change in that bond at the face changes the value by that alone.", "The cut breaks 12.6 Fe–Ga (2.48 to 2.90 Å), 12.6 Mn–Fe (2.83 to 3.03 Å), 12.6 Mn–Ga (2.54 Å), 6.3 Fe–Fe (2.49 Å), 6.3 Ga–Ga (2.94 Å) and 6.3 Mn–Mn (2.73 Å) bonds per nm², for the two new faces together.", "The slab is bare and stoichiometric. A learned potential (PET-OMat) chose its cut and starting positions, from which r²SCAN relaxed it. A reconstruction may have been missed, and no other thickness was tried.", "The remaining notes are on the crystal's structure and ground state.", "r²SCAN puts the magnetic metals Cr, Fe and Co too low in energy beside many of their compounds, so one that has been made can seem unstable, most of all where that element is among its competing phases.", "r²SCAN can give a metal moments that are too large, or that the real one lacks, and can choose the wrong order.", "r²SCAN's large moments on Mn made several metals' volumes over 5% too large in our tests."], "values": {"surface_energy_J_per_m2": 1.67, "work_function_eV": 4.1, "tensile_surface_stress_averaged_over_directions_N_per_m": 0.0, "outer_atoms_move_out_from_slab_middle_A": {"Mn": -0.06}, "moment_within_spheres_of_topmost_atoms_μB": {"Mn": 3.86, "Fe": 2.75}, "their_moment_within_spheres_in_the_crystal_μB": {"Mn": 3.38, "Fe": 2.63}}, "structure": {"cell": {"a": 4.999, "b": 4.115, "c": 7.698}, "sites": [["Mn", "4c", 0.1133, 0.25, 0.1782], ["Fe", "4c", 0.1366, 0.25, 0.52], ["Ga", "4c", 0.1817, 0.25, 0.8499]], "relaxed_in": "r²SCAN", "starting_structure": "a calculated one from the Open Quantum Materials Database", "slab": {"atoms": 36, "thickness_A": 15.0, "surface_cell": {"a": 4.11, "b": 7.7, "gamma": 90.0}}}, "ground_state": {"method": "r²SCAN", "program": "dft", "energy_above_hull_meV_per_atom": 13, "magnetic_order": "ferromagnetic"}, "run_times": {"this_property": ["The learned potential PET-OMat, first guess at the structure, which DFT may not use (12 atoms): 9 s on 4 vCPUs (Intel Xeon).", "The learned potential PET-OMat, screening and relaxations of candidate slabs, 4 runs (at most 96 atoms): from 36 s (1 face) to 4.3 min (15 faces) on 16 vCPUs (AMD EPYC), summing to 6.9 min.", "r²SCAN relaxation in a fixed cell, 2 runs (36 atoms, spin-polarised, cell with vacuum, 5 steps): 5 s (45 k-points) and 6 s (36 k-points) on one H100 GPU.", "r²SCAN relaxation in a fixed cell (24 atoms, 72 k-points, spin-polarised, cell with vacuum, 4 steps): 9.7 min on 4 vCPUs (Intel Xeon Platinum 8488C).", "r²SCAN single point, 5 runs (spin-polarised): from 27 s (12 atoms, 1,386 k-points) to 4.5 min (36 atoms, 112 k-points, cell with vacuum) on 16 vCPUs, summing to 9.6 min.", "r²SCAN single point (12 atoms, 1,456 k-points, spin-polarised): 2.7 min on 4 vCPUs (Intel Xeon 6975P-C).", "Together these used 5.2 vCPU-hours and 12 s of an H100.", "These runs were for 3 cuts of its faces together."]}}